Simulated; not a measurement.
{"formula": "Ag2Sc2HfS6", "space_group": "P-31m", "property": "phonon spectrum", "method": {"name": "harmonic phonons by finite displacements in r²SCAN", "program": "The DFT code for the forces and phonopy 4.13 for the interpolation, with our own scripts for the force constants and sums", "known_error": "In our tests of r²SCAN on insulators without moments, the highest optical frequency at Γ, without any longitudinal shift, was typically 1.3% from the measured one (91 crystals) and the entropy at 298 K 1.2% (62), with nine in ten within about 6 and 4%, but one soft polar mode was 30% too low."}, "notes": ["The force constants are from frozen waves at 4 distinct wavevectors, on a superlattice that is at least 12 Å across.", "The LO–TO splitting is from Born charges and ε∞ found by perturbation theory with r²SCAN.", "The optical frequencies at Γ are without the shift of the longitudinal modes.", "The sums over the modes are given whether or not the crystal survives to each temperature, and leave out anharmonicity and thermal expansion.", "An instability between the calculated wavevectors could be missed, as could a weak one to a uniform strain.", "The Debye temperature is that of a Debye spectrum with the same mean frequency, and can lie far from the usual one, which rests on the sound waves.", "The dispersion's lines are in the reciprocal axes of the conventional cell, and run from Γ up to the wave that doubles the primitive cell. A point with * is interpolated, which is least sure for the lowest branches, and can make a real mode imaginary. At ζ = 0 the longitudinal modes have their shift for that direction.", "The values leave out spin–orbit coupling.", "The remaining notes are on the crystal's structure and ground state.", "r²SCAN puts Cu's and Ag's filled d levels too high, so such a compound's gap is typically 0.6 to 1.1 eV too narrow, and can close."], "values": {"has_imaginary_modes": false, "highest_frequency_cm-1": 368, "optical_frequencies_at_gamma_cm-1": [43, 43, 46, 46, 76, 85, 110, 139, 139, 151, 196, 196, 222, 222, 227, 227, 231, 231, 256, 264, 270, 270, 274, 274, 283, 283, 283, 295, 322, 340], "highest_longitudinal_frequency_at_gamma_cm-1": 365, "frequencies_at_zone_boundary_cm-1": {"A": [22, 22, 34, 34, 46, 46, 71, 79, 94, 117, 142, 142, 157, 194, 194, 211, 211, 224, 224, 227, 227, 251, 251, 261, 267, 277, 290, 290, 293, 293, 294, 335, 368], "M": [30, 33, 38, 46, 62, 68, 80, 83, 103, 110, 127, 131, 162, 172, 179, 216, 220, 224, 225, 231, 245, 247, 256, 268, 269, 278, 286, 288, 297, 309, 326, 327, 345], "L": [31, 32, 34, 52, 72, 78, 82, 88, 105, 111, 130, 132, 162, 170, 181, 213, 220, 223, 225, 230, 244, 247, 264, 269, 273, 277, 280, 293, 296, 302, 313, 324, 342]}, "dispersion_cm-1": {"(ζ, 0, 0)": {"ζ = 0": [0, 0, 0, 43, 46, 46, 46, 76, 85, 110, 139, 151, 153, 196, 196, 222, 227, 227, 231, 231, 256, 264, 270, 270, 274, 274, 283, 283, 283, 295, 322, 340, 340], "ζ = 1/4*": [26, 29, 38, 45, 46, 62, 76, 82, 84, 109, 135, 142, 144, 186, 191, 217, 219, 223, 231, 238, 253, 256, 261, 264, 271, 281, 282, 287, 294, 307, 312, 337, 343], "ζ = 1/2": [30, 33, 38, 46, 62, 68, 80, 83, 103, 110, 127, 131, 162, 172, 179, 216, 220, 224, 225, 231, 245, 247, 256, 268, 269, 278, 286, 288, 297, 309, 326, 327, 345]}, "(ζ, ζ, 0)": {"ζ = 0": [0, 0, 0, 43, 46, 46, 46, 76, 85, 110, 139, 151, 153, 196, 196, 222, 227, 227, 231, 231, 256, 264, 270, 270, 274, 274, 283, 283, 283, 295, 322, 340, 340], "ζ = 1/3*": [28, 37, 37, 44, 73, 73, 73, 90, 90, 121, 121, 132, 172, 172, 182, 210, 220, 220, 220, 237, 237, 238, 258, 269, 269, 280, 280, 288, 288, 310, 332, 332, 349], "ζ = 1/2": [30, 33, 38, 46, 62, 68, 80, 83, 103, 110, 127, 131, 162, 172, 179, 216, 220, 224, 225, 231, 245, 247, 256, 268, 269, 278, 286, 288, 297, 309, 326, 327, 345]}, "(0, 0, ζ)": {"ζ = 0": [0, 0, 0, 43, 43, 46, 46, 76, 85, 120, 139, 139, 151, 196, 196, 222, 222, 227, 227, 231, 231, 258, 264, 270, 270, 274, 274, 283, 283, 283, 295, 340, 365], "ζ = 1/4*": [14, 14, 39, 39, 47, 47, 52, 78, 87, 119, 140, 140, 154, 195, 195, 217, 217, 225, 225, 229, 229, 257, 257, 259, 266, 280, 286, 286, 288, 288, 295, 337, 367], "ζ = 1/2": [22, 22, 34, 34, 46, 46, 71, 79, 94, 117, 142, 142, 157, 194, 194, 211, 211, 224, 224, 227, 227, 251, 251, 261, 267, 277, 290, 290, 293, 293, 294, 335, 368]}}, "density_of_states": {"bin_width_cm-1": 20, "percent_of_modes": [0, 8, 6, 7, 5, 4, 5, 3, 2, 4, 6, 9, 7, 11, 10, 4, 4, 3, 0]}, "mean_frequency_cm-1": 190, "mean_frequency_by_element_cm-1": {"Ag": 55, "Sc": 213, "Hf": 107, "S": 241}, "debye_temperature_of_the_mean_frequency_K": 365, "widest_gap_cm-1": 13, "branch_groups": [{"branches": 15, "range_cm-1": [0, 196], "kinetic_energy_percent": {"Ag": 40, "S": 23, "Sc": 19, "Hf": 18}}, {"branches": 18, "range_cm-1": [209, 368], "kinetic_energy_percent": {"S": 81, "Sc": 18}}], "zero_point_energy_meV_per_atom": 35.4, "vibrational_free_energy_meV_per_atom": {"50 K": 34, "100 K": 30, "200 K": 11, "298 K": -19, "600 K": -152, "1000 K": -387}, "vibrational_entropy_J_per_K_mol_atoms": {"50 K": 5.1, "100 K": 12.2, "200 K": 24.5, "298 K": 33.2, "600 K": 49.9, "1000 K": 62.5}, "isochoric_heat_capacity_J_per_K_mol_atoms": {"50 K": 7.0, "100 K": 14.0, "200 K": 20.8, "298 K": 22.9, "600 K": 24.4, "1000 K": 24.7}, "isochoric_specific_heat_at_298_K_J_per_g_K": 0.373, "mean_on_site_force_constant_N_per_m": {"Ag": 25, "Sc": 136, "Hf": 168, "S": 118}, "rms_displacement_along_one_axis_at_298_K_Å": {"Ag": 0.193, "Sc": 0.092, "Hf": 0.094, "S": 0.093}, "rms_displacement_along_one_axis_at_0_K_Å": {"Ag": 0.059, "Sc": 0.047, "Hf": 0.034, "S": 0.05}, "rms_displacement_by_axis_at_298_K_Å": {"Ag": {"c": 0.113, "perpendicular to c": 0.222}, "Sc": {"c": 0.1, "perpendicular to c": 0.088}, "Hf": {"c": 0.109, "perpendicular to c": 0.085}, "S": {"c": 0.098, "perpendicular to c": 0.091}}}, "structure": {"cell": {"a": 6.383, "c": 6.392}, "sites": [["Ag", "2c", "1/3", "2/3", 0], ["Sc", "2d", "1/3", "2/3", 0.5], ["Hf", "1b", 0, 0, 0.5], ["S", "6k", 0.3284, 0, 0.2735]], "relaxed_in": "r²SCAN", "starting_structure": "a calculated one from the Alexandria database"}, "ground_state": {"method": "r²SCAN", "program": "dft", "energy_above_hull_meV_per_atom": 20, "magnetic_order": "none"}, "notes_on_the_results": {"notes": ["The zone's boundary is listed only where a wave doubles the cell. The softest mode there has 37% of its kinetic energy on Hf, 33% on S, 17% on Sc and 14% on Ag, and moves the atoms mostly perpendicular to c.", "The remaining notes are on the crystal's structure and ground state.", "The crystal's relaxation began in space group C2/m with 11 atoms in the primitive cell, and ended within 0.03 Å of the higher symmetry of space group P-31m."]}, "run_times": {"this_property": ["r²SCAN single point (11 atoms, 192 k-points): 20 s on 4 vCPUs (AMD EPYC).", "r²SCAN single point, 36 runs: from 12 s (11 atoms, 192 k-points) to 58 s (22 atoms, 96 k-points) on 16 vCPUs, summing to 18 min.", "r²SCAN DFPT permittivity and Born charges with their ground state (11 atoms, 72 k-points, 7×7×7 k-mesh for the density and further k-points of its own for the field's response): 95 s on 16 vCPUs (AMD EPYC).", "phonopy, phonon spectrum and thermal properties from given force constants (11 atoms): 3 s on 4 vCPUs (AMD EPYC).", "phonopy, phonon density of states from given force constants (11 atoms): 2 s on 4 vCPUs (AMD EPYC).", "phonopy, phonon dispersion from given force constants (11 atoms): 1 s on 4 vCPUs (AMD EPYC).", "Together these used 5.1 vCPU-hours."]}}